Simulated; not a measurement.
{"series": "Fluorite oxides with 1 Ba on cation sites and 1 anion vacancy, in a cell of 32 formula units, as a (001) film at 0% strain", "what_changes": "the host", "about": "These values are gathered from the members' own records, and the series may have further members that aren't given here. A pair of members is compared in the methods that have both. The methods disagree on it if two put it in opposite orders, each by more than any stated margin, and it's otherwise too close to tell if one is within that margin. Signs are counted likewise. A percentage is null where the mean size is within the margin. Agreement between methods doesn't show that they're right.", "quantities": [{"quantity": "the monoclinic (P2₁/c) phase's energy over that of the polar phase in the film's named orientation, in meV per formula unit", "methods_and_checks": ["DFT, from structures that the learned potential PET-MAD proposed. Each semilocal functional has its own relaxations, and any other method is a single point on those of r²SCAN+rVV10. A film is a bulk cell, strained from its own composition's stress-free polar phase. This phase takes its lowest orientation on that plane in r²SCAN+rVV10, while the polar one that it's set against isn't turned. The other methods mostly keep that orientation, which needn't be their lowest. The nearest checks against measurements follow, for r²SCAN+rVV10. The tetragonal phase's energy over the monoclinic's at 0 K, against the heats of that change in hot HfO2 and ZrO2: 28% too high on 2 values (mark 30%); the change is 98% off. This missed our marks. Whether the dopants with which one lab found a high remanent polarisation (Y, La, Sr, Ba, Nd, Sm and Er) favour polar over monoclinic HfO2, at 6.25%, more than those with a low one (Al, Ga, In, Mg, Co and Ni): 42 of 42 pairs go the right way. This met our marks. The order within either group wasn't tested. Which way HfO2's phases move with more Y, Sr, Ba, Mg or Ce, against experiment: 5 of 6 go the right way. This met our marks. The wrong one is Mg's."], "members": [{"member": "Hf0.5Zr0.5O2", "r²SCAN+rVV10": -19.4, "r²SCAN": -32.2, "PBEsol": -34.3, "LDA": -23.5, "HSE06": -39.4}, {"member": "HfO2", "r²SCAN+rVV10": -24.3, "r²SCAN": -37.8, "PBEsol": -38.8, "LDA": -28.9, "HSE06": -42.2}, {"member": "ZrO2", "r²SCAN+rVV10": -17.1, "r²SCAN": -29.4, "PBEsol": -32.6, "LDA": -21.0, "HSE06": -38.3}], "agreement": {"margin": 2.0, "all methods": {"on_each_member's_sign": {"agree": 3, "disagree": 0}, "on_each_pair's_order": {"agree": 2, "disagree": 0, "too_close_to_tell": 1}}, "r²SCAN against r²SCAN+rVV10": {"on_each_member's_sign": {"agree": 3, "disagree": 0}, "on_each_pair's_order": {"agree": 3, "disagree": 0}, "mean_difference": -12.9, "mean_absolute_difference_as_percent_of_the_mean_size": 63.5, "mean_absolute_difference_in_changes_between_members_as_percent_of_their_mean_size": 16.7}, "PBEsol against r²SCAN+rVV10": {"on_each_member's_sign": {"agree": 3, "disagree": 0}, "on_each_pair's_order": {"agree": 2, "disagree": 0, "too_close_to_tell": 1}, "mean_difference": -15.0, "mean_absolute_difference_as_percent_of_the_mean_size": 73.8, "mean_absolute_difference_in_changes_between_members_as_percent_of_their_mean_size": 13.9}, "LDA against r²SCAN+rVV10": {"on_each_member's_sign": {"agree": 3, "disagree": 0}, "on_each_pair's_order": {"agree": 3, "disagree": 0}, "mean_difference": -4.2, "mean_absolute_difference_as_percent_of_the_mean_size": 20.7, "mean_absolute_difference_in_changes_between_members_as_percent_of_their_mean_size": 9.7}, "HSE06 against r²SCAN+rVV10": {"on_each_member's_sign": {"agree": 3, "disagree": 0}, "on_each_pair's_order": {"agree": 2, "disagree": 0, "too_close_to_tell": 1}, "mean_difference": -19.7, "mean_absolute_difference_as_percent_of_the_mean_size": 97.2, "mean_absolute_difference_in_changes_between_members_as_percent_of_their_mean_size": 45.8}}}, {"quantity": "the tetragonal (P4₂/nmc) phase's energy over that of the polar phase in the film's named orientation, in meV per formula unit", "methods_and_checks": ["DFT, from structures that the learned potential PET-MAD proposed. Each semilocal functional has its own relaxations, and any other method is a single point on those of r²SCAN+rVV10. A film is a bulk cell, strained from its own composition's stress-free polar phase. This phase takes its lowest orientation on that plane in r²SCAN+rVV10, while the polar one that it's set against isn't turned. The other methods mostly keep that orientation, which needn't be their lowest. The nearest checks against measurements follow, for r²SCAN+rVV10. The tetragonal phase's energy over the monoclinic's at 0 K, against the heats of that change in hot HfO2 and ZrO2: 28% too high on 2 values (mark 30%); the change is 98% off. This missed our marks. Whether the dopants with which one lab found a high remanent polarisation (Y, La, Sr, Ba, Nd, Sm and Er) favour polar over monoclinic HfO2, at 6.25%, more than those with a low one (Al, Ga, In, Mg, Co and Ni): 42 of 42 pairs go the right way. This met our marks. The order within either group wasn't tested. Which way HfO2's phases move with more Y, Sr, Ba, Mg or Ce, against experiment: 5 of 6 go the right way. This met our marks. The wrong one is Mg's."], "members": [{"member": "Hf0.5Zr0.5O2", "note": "Its own record lists a doubt. The cell that is listed as tetragonal is so only on average. It has distorted with the cell's own period, and only 41% of the Hf and Zr that could have eight bonds keep them. An undistorted tetragonal phase would lie higher.", "r²SCAN": 59.0, "PBEsol": 52.9, "LDA": 48.2, "HSE06": 55.0}, {"member": "HfO2", "note": "Its own record lists a doubt. The cell that is listed as tetragonal is so only on average. It has distorted with the cell's own period, and only 37% of the Hf and Zr that could have eight bonds keep them. An undistorted tetragonal phase would lie higher.", "r²SCAN+rVV10": 77.1, "r²SCAN": 76.2, "PBEsol": 68.2, "LDA": 66.1, "HSE06": 68.8}, {"member": "ZrO2", "note": "Its own record lists a doubt. Of the Hf and Zr that could have eight bonds in the tetragonal cell, fewer keep them in r²SCAN (44%) and PBEsol (41%) than in r²SCAN+rVV10 (88%). So that cell has distorted there, and part of the difference between the functionals is one of structure.", "r²SCAN+rVV10": 33.4, "PBEsol": 27.9, "LDA": 23.7, "HSE06": 33.6}]}, {"quantity": "the best-oriented polar phase's energy over that of the polar phase in the film's named orientation, in meV per formula unit", "methods_and_checks": ["DFT, from structures that the learned potential PET-MAD proposed. Each semilocal functional has its own relaxations, and any other method is a single point on those of r²SCAN+rVV10. A film is a bulk cell, strained from its own composition's stress-free polar phase. This phase takes its lowest orientation on that plane in r²SCAN+rVV10, while the polar one that it's set against isn't turned. The other methods mostly keep that orientation, which needn't be their lowest. The nearest checks against measurements follow, for r²SCAN+rVV10. The tetragonal phase's energy over the monoclinic's at 0 K, against the heats of that change in hot HfO2 and ZrO2: 28% too high on 2 values (mark 30%); the change is 98% off. This missed our marks. Whether the dopants with which one lab found a high remanent polarisation (Y, La, Sr, Ba, Nd, Sm and Er) favour polar over monoclinic HfO2, at 6.25%, more than those with a low one (Al, Ga, In, Mg, Co and Ni): 42 of 42 pairs go the right way. This met our marks. The order within either group wasn't tested. Which way HfO2's phases move with more Y, Sr, Ba, Mg or Ce, against experiment: 5 of 6 go the right way. This met our marks. The wrong one is Mg's."], "members": [{"member": "Hf0.5Zr0.5O2", "r²SCAN+rVV10": 0.0, "r²SCAN": 0.0, "PBEsol": 0.0, "LDA": 0.0, "HSE06": 0.0}, {"member": "HfO2", "r²SCAN+rVV10": 0.0, "r²SCAN": 0.0, "PBEsol": 0.0, "LDA": 0.0, "HSE06": 0.0}, {"member": "ZrO2", "r²SCAN+rVV10": 0.0, "r²SCAN": 0.0, "PBEsol": 0.0, "LDA": 0.0, "HSE06": 0.0}], "agreement": {"margin": 2.0, "all methods": {"on_each_member's_sign": {"agree": 0, "disagree": 0, "too_close_to_tell": 3}, "on_each_pair's_order": {"agree": 0, "disagree": 0, "too_close_to_tell": 3}}, "r²SCAN against r²SCAN+rVV10": {"on_each_member's_sign": {"agree": 0, "disagree": 0, "too_close_to_tell": 3}, "on_each_pair's_order": {"agree": 0, "disagree": 0, "too_close_to_tell": 3}, "mean_difference": 0.0, "mean_absolute_difference_as_percent_of_the_mean_size": null, "mean_absolute_difference_in_changes_between_members_as_percent_of_their_mean_size": null}, "PBEsol against r²SCAN+rVV10": {"on_each_member's_sign": {"agree": 0, "disagree": 0, "too_close_to_tell": 3}, "on_each_pair's_order": {"agree": 0, "disagree": 0, "too_close_to_tell": 3}, "mean_difference": 0.0, "mean_absolute_difference_as_percent_of_the_mean_size": null, "mean_absolute_difference_in_changes_between_members_as_percent_of_their_mean_size": null}, "LDA against r²SCAN+rVV10": {"on_each_member's_sign": {"agree": 0, "disagree": 0, "too_close_to_tell": 3}, "on_each_pair's_order": {"agree": 0, "disagree": 0, "too_close_to_tell": 3}, "mean_difference": 0.0, "mean_absolute_difference_as_percent_of_the_mean_size": null, "mean_absolute_difference_in_changes_between_members_as_percent_of_their_mean_size": null}, "HSE06 against r²SCAN+rVV10": {"on_each_member's_sign": {"agree": 0, "disagree": 0, "too_close_to_tell": 3}, "on_each_pair's_order": {"agree": 0, "disagree": 0, "too_close_to_tell": 3}, "mean_difference": 0.0, "mean_absolute_difference_as_percent_of_the_mean_size": null, "mean_absolute_difference_in_changes_between_members_as_percent_of_their_mean_size": null}}}, {"quantity": "the polar phase's gap, in eV", "methods_and_checks": ["DFT, from structures that the learned potential PET-MAD proposed. Each semilocal functional has its own relaxations, and any other method is a single point on those of r²SCAN+rVV10. A film is a bulk cell, strained from its own composition's stress-free polar phase. The gap counts a defect's level. The nearest checks against measurements follow. The HSE06 gap, against a film of Hf0.5Zr0.5O2: 6% too high on 1 value (mark 10%). This met our marks."], "members": [{"member": "Hf0.5Zr0.5O2", "r²SCAN+rVV10": 4.32, "r²SCAN": 4.33, "PBEsol": 3.79, "LDA": 3.8, "HSE06": 5.41}, {"member": "HfO2", "r²SCAN+rVV10": 4.5, "r²SCAN": 4.52, "PBEsol": 3.93, "LDA": 3.92, "HSE06": 5.58}, {"member": "ZrO2", "r²SCAN+rVV10": 4.22, "r²SCAN": 4.22, "PBEsol": 3.7, "LDA": 3.7, "HSE06": 5.29}], "agreement": {"margin": 0.03, "all methods": {"on_each_member's_sign": {"agree": 3, "disagree": 0}, "on_each_pair's_order": {"agree": 3, "disagree": 0}}, "r²SCAN against r²SCAN+rVV10": {"on_each_member's_sign": {"agree": 3, "disagree": 0}, "on_each_pair's_order": {"agree": 3, "disagree": 0}, "mean_difference": 0.01, "mean_absolute_difference_as_percent_of_the_mean_size": 0.2, "mean_absolute_difference_in_changes_between_members_as_percent_of_their_mean_size": 7.1}, "PBEsol against r²SCAN+rVV10": {"on_each_member's_sign": {"agree": 3, "disagree": 0}, "on_each_pair's_order": {"agree": 3, "disagree": 0}, "mean_difference": -0.54, "mean_absolute_difference_as_percent_of_the_mean_size": 12.4, "mean_absolute_difference_in_changes_between_members_as_percent_of_their_mean_size": 17.9}, "LDA against r²SCAN+rVV10": {"on_each_member's_sign": {"agree": 3, "disagree": 0}, "on_each_pair's_order": {"agree": 3, "disagree": 0}, "mean_difference": -0.54, "mean_absolute_difference_as_percent_of_the_mean_size": 12.4, "mean_absolute_difference_in_changes_between_members_as_percent_of_their_mean_size": 21.4}, "HSE06 against r²SCAN+rVV10": {"on_each_member's_sign": {"agree": 3, "disagree": 0}, "on_each_pair's_order": {"agree": 3, "disagree": 0}, "mean_difference": 1.08, "mean_absolute_difference_as_percent_of_the_mean_size": 24.8, "mean_absolute_difference_in_changes_between_members_as_percent_of_their_mean_size": 7.1}}}, {"quantity": "the barrier to uniform reversal by the tetragonal structure, in meV per formula unit", "methods_and_checks": ["DFT, from structures that the learned potential PET-MAD proposed. Each semilocal functional has its own relaxations, and any other method is a single point on those of r²SCAN+rVV10. A film is a bulk cell, strained from its own composition's stress-free polar phase. A barrier is its top over the starting state, so it leaves out the larger climb from any lower structure on the way. Barriers have no measured values. The nearest checks against measurements follow, for r²SCAN+rVV10. The steepest slope of a uniform reversal's energy against its polarisation, on the route where it's least, against the coercive fields along c of (111) HfO2 films with Ce, Y or Zr: 7.7 times as large on 5 values (mark 50%). This missed our marks. Films switch by nuclei and moving walls."], "members": [{"member": "Hf0.5Zr0.5O2", "r²SCAN+rVV10": 69.1, "r²SCAN": 65.8, "PBEsol": 64.1, "LDA": 64.1, "HSE06": 61.5}, {"member": "HfO2", "r²SCAN+rVV10": 78.7, "r²SCAN": 73.4, "PBEsol": 69.9, "LDA": 72.8, "HSE06": 70.5}, {"member": "ZrO2", "note": "No value, as the reversed state relaxed to a structure nearer to the tetragonal phase."}], "agreement": {"margin": 2.0, "all methods": {"on_each_member's_sign": {"agree": 2, "disagree": 0}, "on_each_pair's_order": {"agree": 1, "disagree": 0}}, "r²SCAN against r²SCAN+rVV10": {"on_each_member's_sign": {"agree": 2, "disagree": 0}, "on_each_pair's_order": {"agree": 1, "disagree": 0}, "mean_difference": -4.3, "mean_absolute_difference_as_percent_of_the_mean_size": 5.8, "mean_absolute_difference_in_changes_between_members_as_percent_of_their_mean_size": 20.8}, "PBEsol against r²SCAN+rVV10": {"on_each_member's_sign": {"agree": 2, "disagree": 0}, "on_each_pair's_order": {"agree": 1, "disagree": 0}, "mean_difference": -6.9, "mean_absolute_difference_as_percent_of_the_mean_size": 9.3, "mean_absolute_difference_in_changes_between_members_as_percent_of_their_mean_size": 39.6}, "LDA against r²SCAN+rVV10": {"on_each_member's_sign": {"agree": 2, "disagree": 0}, "on_each_pair's_order": {"agree": 1, "disagree": 0}, "mean_difference": -5.45, "mean_absolute_difference_as_percent_of_the_mean_size": 7.4, "mean_absolute_difference_in_changes_between_members_as_percent_of_their_mean_size": 9.4}, "HSE06 against r²SCAN+rVV10": {"on_each_member's_sign": {"agree": 2, "disagree": 0}, "on_each_pair's_order": {"agree": 1, "disagree": 0}, "mean_difference": -7.9, "mean_absolute_difference_as_percent_of_the_mean_size": 10.7, "mean_absolute_difference_in_changes_between_members_as_percent_of_their_mean_size": 6.3}}}, {"quantity": "the barrier to uniform reversal across the cation planes, in meV per formula unit", "methods_and_checks": ["DFT, from structures that the learned potential PET-MAD proposed. Each semilocal functional has its own relaxations, and any other method is a single point on those of r²SCAN+rVV10. A film is a bulk cell, strained from its own composition's stress-free polar phase. A barrier is its top over the starting state, so it leaves out the larger climb from any lower structure on the way. Barriers have no measured values. The nearest checks against measurements follow, for r²SCAN+rVV10. The steepest slope of a uniform reversal's energy against its polarisation, on the route where it's least, against the coercive fields along c of (111) HfO2 films with Ce, Y or Zr: 7.7 times as large on 5 values (mark 50%). This missed our marks. Films switch by nuclei and moving walls."], "members": [{"member": "Hf0.5Zr0.5O2", "r²SCAN+rVV10": 145.6, "r²SCAN": 156.8, "PBEsol": 147.0, "LDA": 144.2, "HSE06": 174.2}, {"member": "HfO2", "r²SCAN+rVV10": 160.2, "r²SCAN": 172.1, "PBEsol": 160.2, "LDA": 156.7, "HSE06": 185.9}, {"member": "ZrO2", "r²SCAN+rVV10": 128.0, "r²SCAN": 139.5, "PBEsol": 131.7, "LDA": 129.3, "HSE06": 158.2}], "agreement": {"margin": 2.0, "all methods": {"on_each_member's_sign": {"agree": 3, "disagree": 0}, "on_each_pair's_order": {"agree": 3, "disagree": 0}}, "r²SCAN against r²SCAN+rVV10": {"on_each_member's_sign": {"agree": 3, "disagree": 0}, "on_each_pair's_order": {"agree": 3, "disagree": 0}, "mean_difference": 11.5, "mean_absolute_difference_as_percent_of_the_mean_size": 8.0, "mean_absolute_difference_in_changes_between_members_as_percent_of_their_mean_size": 2.2}, "PBEsol against r²SCAN+rVV10": {"on_each_member's_sign": {"agree": 3, "disagree": 0}, "on_each_pair's_order": {"agree": 3, "disagree": 0}, "mean_difference": 1.7, "mean_absolute_difference_as_percent_of_the_mean_size": 1.2, "mean_absolute_difference_in_changes_between_members_as_percent_of_their_mean_size": 11.5}, "LDA against r²SCAN+rVV10": {"on_each_member's_sign": {"agree": 3, "disagree": 0}, "on_each_pair's_order": {"agree": 3, "disagree": 0}, "mean_difference": -1.2, "mean_absolute_difference_as_percent_of_the_mean_size": 1.4, "mean_absolute_difference_in_changes_between_members_as_percent_of_their_mean_size": 14.9}, "HSE06 against r²SCAN+rVV10": {"on_each_member's_sign": {"agree": 3, "disagree": 0}, "on_each_pair's_order": {"agree": 3, "disagree": 0}, "mean_difference": 28.2, "mean_absolute_difference_as_percent_of_the_mean_size": 19.5, "mean_absolute_difference_in_changes_between_members_as_percent_of_their_mean_size": 14.0}}}, {"quantity": "the barrier on the lowest free path found, in meV per formula unit", "methods_and_checks": ["DFT, from structures that the learned potential PET-MAD proposed. Each semilocal functional has its own relaxations, and any other method is a single point on those of r²SCAN+rVV10. A film is a bulk cell, strained from its own composition's stress-free polar phase. A barrier is its top over the starting state, so it leaves out the larger climb from any lower structure on the way. On a free path the rows of atoms needn't reverse in step, so its barrier depends on the cell's size. The main method is r²SCAN+rVV10. The other methods have only the saddle that is highest in the main one. Barriers have no measured values. The nearest checks against measurements follow, for r²SCAN+rVV10. The steepest slope of a uniform reversal's energy against its polarisation, on the route where it's least, against the coercive fields along c of (111) HfO2 films with Ce, Y or Zr: 7.7 times as large on 5 values (mark 50%). This missed our marks. Films switch by nuclei and moving walls."], "members": [{"member": "Hf0.5Zr0.5O2", "note": "Its own record lists a doubt. In PET-MAD the free path passes through a structure 30 meV per formula unit below both polar states. The barrier that is given counts from the start, and the climb out of that structure is larger.", "r²SCAN+rVV10": 29.4, "r²SCAN": 26.0, "PBEsol": 22.4, "LDA": 28.4, "HSE06": 25.7}, {"member": "HfO2", "r²SCAN+rVV10": 36.6, "r²SCAN": 37.5, "PBEsol": 34.5, "LDA": 35.8, "HSE06": 39.0}, {"member": "ZrO2", "note": "Not every route had a reversed state to search towards.", "r²SCAN+rVV10": 35.5, "r²SCAN": 35.4, "PBEsol": 31.9, "LDA": 34.8, "HSE06": 37.8}], "agreement": {"margin": 2.0, "all methods": {"on_each_member's_sign": {"agree": 3, "disagree": 0}, "on_each_pair's_order": {"agree": 2, "disagree": 0, "too_close_to_tell": 1}}, "r²SCAN against r²SCAN+rVV10": {"on_each_member's_sign": {"agree": 3, "disagree": 0}, "on_each_pair's_order": {"agree": 2, "disagree": 0, "too_close_to_tell": 1}, "mean_difference": -0.867, "mean_absolute_difference_as_percent_of_the_mean_size": 4.3, "mean_absolute_difference_in_changes_between_members_as_percent_of_their_mean_size": 59.7}, "PBEsol against r²SCAN+rVV10": {"on_each_member's_sign": {"agree": 3, "disagree": 0}, "on_each_pair's_order": {"agree": 2, "disagree": 0, "too_close_to_tell": 1}, "mean_difference": -4.23, "mean_absolute_difference_as_percent_of_the_mean_size": 12.5, "mean_absolute_difference_in_changes_between_members_as_percent_of_their_mean_size": 68.1}, "LDA against r²SCAN+rVV10": {"on_each_member's_sign": {"agree": 3, "disagree": 0}, "on_each_pair's_order": {"agree": 2, "disagree": 0, "too_close_to_tell": 1}, "mean_difference": -0.833, "mean_absolute_difference_as_percent_of_the_mean_size": 2.5, "mean_absolute_difference_in_changes_between_members_as_percent_of_their_mean_size": 4.2}, "HSE06 against r²SCAN+rVV10": {"on_each_member's_sign": {"agree": 3, "disagree": 0}, "on_each_pair's_order": {"agree": 2, "disagree": 0, "too_close_to_tell": 1}, "mean_difference": 0.333, "mean_absolute_difference_as_percent_of_the_mean_size": 8.3, "mean_absolute_difference_in_changes_between_members_as_percent_of_their_mean_size": 84.7}}}, {"quantity": "the polarisation that reverses by the tetragonal structure, in μC/cm²", "methods_and_checks": ["DFT, from structures that the learned potential PET-MAD proposed. Each semilocal functional has its own relaxations, and any other method is a single point on those of r²SCAN+rVV10. A film is a bulk cell, strained from its own composition's stress-free polar phase. The nearest checks against measurements follow, for r²SCAN+rVV10. The polarisation by the tetragonal route, against spontaneous ones inferred from Y-doped HfO2 films: 12% off on 3 values (mark 20%). This met our marks. That polarisation, against √3 times the remanent one of (111) HfO2 films with Ce, Y or Zr: 2.1 times as large on 5 values (mark 20%); the changes are 46% off; 2 of 2 go the right way. This missed our marks. A remanent value counts only the part of a film that is polar and switches."], "members": [{"member": "Hf0.5Zr0.5O2", "r²SCAN+rVV10": 47.0, "r²SCAN": 45.4, "PBEsol": 47.9, "LDA": 49.5}, {"member": "HfO2", "r²SCAN+rVV10": 48.6, "r²SCAN": 46.7, "PBEsol": 48.9, "LDA": 50.6}, {"member": "ZrO2", "note": "No value, as the reversed state relaxed to a structure nearer to the tetragonal phase."}], "agreement": {"margin": 0.3, "all methods": {"on_each_member's_sign": {"agree": 2, "disagree": 0}, "on_each_pair's_order": {"agree": 1, "disagree": 0}}, "r²SCAN against r²SCAN+rVV10": {"on_each_member's_sign": {"agree": 2, "disagree": 0}, "on_each_pair's_order": {"agree": 1, "disagree": 0}, "mean_difference": -1.75, "mean_absolute_difference_as_percent_of_the_mean_size": 3.7, "mean_absolute_difference_in_changes_between_members_as_percent_of_their_mean_size": 18.7}, "PBEsol against r²SCAN+rVV10": {"on_each_member's_sign": {"agree": 2, "disagree": 0}, "on_each_pair's_order": {"agree": 1, "disagree": 0}, "mean_difference": 0.6, "mean_absolute_difference_as_percent_of_the_mean_size": 1.3, "mean_absolute_difference_in_changes_between_members_as_percent_of_their_mean_size": 37.5}, "LDA against r²SCAN+rVV10": {"on_each_member's_sign": {"agree": 2, "disagree": 0}, "on_each_pair's_order": {"agree": 1, "disagree": 0}, "mean_difference": 2.25, "mean_absolute_difference_as_percent_of_the_mean_size": 4.7, "mean_absolute_difference_in_changes_between_members_as_percent_of_their_mean_size": 31.2}}}, {"quantity": "the polarisation that reverses across the cation planes, in μC/cm²", "methods_and_checks": ["DFT, from structures that the learned potential PET-MAD proposed. Each semilocal functional has its own relaxations, and any other method is a single point on those of r²SCAN+rVV10. A film is a bulk cell, strained from its own composition's stress-free polar phase. The nearest checks against measurements follow, for r²SCAN+rVV10. The polarisation by the tetragonal route, against spontaneous ones inferred from Y-doped HfO2 films: 12% off on 3 values (mark 20%). This met our marks. That polarisation, against √3 times the remanent one of (111) HfO2 films with Ce, Y or Zr: 2.1 times as large on 5 values (mark 20%); the changes are 46% off; 2 of 2 go the right way. This missed our marks. A remanent value counts only the part of a film that is polar and switches."], "members": [{"member": "Hf0.5Zr0.5O2", "r²SCAN+rVV10": 64.0, "r²SCAN": 65.4, "PBEsol": 64.1, "LDA": 63.8}, {"member": "HfO2", "r²SCAN+rVV10": 64.9, "r²SCAN": 66.3, "PBEsol": 64.9, "LDA": 64.5}, {"member": "ZrO2", "r²SCAN+rVV10": 63.3, "r²SCAN": 64.8, "PBEsol": 63.4, "LDA": 63.2}], "agreement": {"margin": 0.3, "all methods": {"on_each_member's_sign": {"agree": 3, "disagree": 0}, "on_each_pair's_order": {"agree": 3, "disagree": 0}}, "r²SCAN against r²SCAN+rVV10": {"on_each_member's_sign": {"agree": 3, "disagree": 0}, "on_each_pair's_order": {"agree": 3, "disagree": 0}, "mean_difference": 1.43, "mean_absolute_difference_as_percent_of_the_mean_size": 2.2, "mean_absolute_difference_in_changes_between_members_as_percent_of_their_mean_size": 6.3}, "PBEsol against r²SCAN+rVV10": {"on_each_member's_sign": {"agree": 3, "disagree": 0}, "on_each_pair's_order": {"agree": 3, "disagree": 0}, "mean_difference": 0.0667, "mean_absolute_difference_as_percent_of_the_mean_size": 0.1, "mean_absolute_difference_in_changes_between_members_as_percent_of_their_mean_size": 6.3}, "LDA against r²SCAN+rVV10": {"on_each_member's_sign": {"agree": 3, "disagree": 0}, "on_each_pair's_order": {"agree": 3, "disagree": 0}, "mean_difference": -0.233, "mean_absolute_difference_as_percent_of_the_mean_size": 0.4, "mean_absolute_difference_in_changes_between_members_as_percent_of_their_mean_size": 18.8}}}]}